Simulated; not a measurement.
{"formula": "Cu6Sn5", "space_group": "C2/c", "property": "the elastic constants, and the bulk, shear and Young's moduli", "method": {"name": "small strains, starting from the crystal as relaxed in r²SCAN+rVV10", "program": "our DFT code", "run_in": "r²SCAN+rVV10", "as_run": ["Our DFT code strained the relaxed crystal, in r²SCAN+rVV10."], "in_general": "The cell is strained slightly along each independent direction, its atoms are relaxed, and the elastic constants are read from the stresses, in the ground state's own method and magnetic order. The moduli are Hill's means for a dense polycrystal at 0 K. They say how a perfect crystal gives at first, and nothing of when it yields or breaks. Our DFT code, VASP or ABINIT gives the forces and stresses, and our own scripts fit the constants to them. Outside our DFT code they also relax the atoms, and they correct VASP's stress for its cutoff."}, "notes": ["Our DFT code strained the relaxed crystal, in r²SCAN+rVV10."], "values": {"bulk_modulus_in_GPa": 99, "shear_modulus_in_GPa": 45, "Young's_modulus_in_GPa": 117}, "structure": {"cell": {"a": 10.932, "b": 7.24, "c": 9.783, "beta": 98.59}, "sites": [["Cu", "4a", 0, 0, 0], ["Cu", "4e", 0, 0.1611, 0.25], ["Cu", "8f", 0.1014, 0.4744, 0.2034], ["Cu", "8f", 0.1937, 0.0044, 0.8912], ["Sn", "4e", 0, 0.8006, 0.25], ["Sn", "8f", 0.1081, 0.3374, 0.4708], ["Sn", "8f", 0.2138, 0.1555, 0.1428]], "relaxed_in": "r²SCAN+rVV10", "starting_structure": "a measured one from the Crystallography Open Database"}, "notes_on_the_results": {"notes": ["Elastic constants in GPa (atoms relaxed under strains of about 2%, x along a and y in the plane of a and b): C₁₁ = 169, C₁₂ = 67.3, C₁₃ = 63.3, C₂₂ = 164, C₂₃ = 70.8, C₃₃ = 155, C₄₄ = 39.2, C₅₅ = 47.3, C₆₆ = 44.1, C₁₅ = −8.6, C₂₅ = 6.5, C₃₅ = 2.0, C₄₆ = −0.8.", "A polycrystal, by Hill's mean: bulk modulus 98.9 GPa, shear modulus 44.8 GPa, Young's modulus 117 GPa, Poisson's ratio 0.30."]}, "run_times": {"this_calculation": ["Our DFT code, r²SCAN+rVV10 relaxation in a fixed cell for the elastic constants, 8 runs (22 atoms, 384 k-points): from 3.5 min (4 steps) to 7.5 min (5 steps) on 16 vCPUs (AMD EPYC), summing to 42 min."]}}